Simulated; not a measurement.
{"formula": "KAlMo2O8", "space_group": "P-3m1", "property": "Bader charges", "method": {"name": "r²SCAN, with Bader's analysis of the density", "program": "our DFT code", "known_error": "In our tests on over 100 crystals, our DFT code's and VASP's mean charges of an element differed by 0.01 e in the median, and by about 0.3 e at most, in perchlorates, where our DFT code's match a calculation with all the electrons."}, "notes": ["Sites are numbered by element in the order of the structure's list, and are given only where an element's atoms differ by 0.05 e or more.", "A Bader charge is not an oxidation state: in a salt it's usually smaller, and in an alloy it also counts how the atoms share the space.", "Our own script averages the atoms' charges, and gives any maximum of the density on a bond between two like atoms of a non-metal or metalloid to those atoms.", "The remaining notes are on the crystal's structure and ground state.", "In a wide-gap oxide of Ti, V, Nb, Ta, Mo or W, the gap in r²SCAN is typically 0 to 15% below the measured edge of absorption, by our tests."], "values": {"mean_charges_e": {"K": 0.89, "Al": 2.62, "Mo": 2.76, "O": -1.13}, "charges_of_unlike_sites_e": {"O1": -0.96, "O2": -1.19}, "mean_basin_volumes_Å3": {"K": 18.9, "Al": 3.2, "Mo": 11.3, "O": 17.3}}, "structure": {"cell": {"a": 5.554, "c": 7.024}, "sites": [["K", "1a", 0, 0, 0], ["Al", "1b", 0, 0, 0.5], ["Mo", "2d", "1/3", "2/3", 0.2618], ["O", "2d", "1/3", "2/3", 0.0166], ["O", "6i", 0.158, 0.842, 0.341]], "relaxed_in": "r²SCAN", "starting_structure": "a calculated one from the Materials Project"}, "ground_state": {"method": "r²SCAN", "program": "our DFT code", "energy_above_hull_meV_per_atom": 0, "magnetic_order": "none"}, "notes_on_the_results": {"notes": ["The basins leave out 2% of the cell, where the density is under 0.001 electrons per bohr³."]}, "run_times": {"this_property": ["Our DFT code, r²SCAN single point with Bader charges (12 atoms, 288 k-points): 12 s on 4 vCPUs (AMD EPYC)."]}}